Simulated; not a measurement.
{"formula": "Sr2PtSn6", "space_group": "P-3m1", "property": "relaxed structure and formation energy", "method": {"name": "r²SCAN", "program": "dft", "known_error": "On alloys and other crystals with few anions or none in our tests, it missed measured formation enthalpies by 0.05 eV per atom and volumes by 1.5% on average. Its competing phases and elements may have used any of our builds. Put on one zero, their energies agreed within 0.13 meV per atom in nine of ten, but about one magnetic run in fifty ended in another state."}, "notes": ["A learned potential took the relaxation's first steps, and DFT finished it. No distortion of lower symmetry was looked for, except any that an order of spins or orbitals brings, so the crystal may be unstable against one.", "The values with spin–orbit coupling rest on a further run, with no atom moved. All the others leave it out.", "The hull is built from a list of measured and predicted phases of these elements, in the same method. Most of those were relaxed by a learned potential and then loosely by DFT, which in a few left the potential's cell as it was.", "In our tests the cohesive energies of 22 transition metals missed by 0.4 eV per atom on average, and a compound carries its elements' errors in proportion.", "The states at the Fermi level are averaged over about 0.1 eV.", "The formation energy is relative to fcc Sr (ferromagnetic in r²SCAN, unlike the real metal; the moments lower that metal by about 8 meV per Sr atom), fcc Pt and grey Sn.", "Our list of phases has no other structure of this formula, so none was compared.", "r²SCAN puts grey tin, the reference for Sn, about 0.1 eV per atom too far below white tin, the metal (against the real difference in Mehl et al., arXiv:2010.07168). So a metal's formation energy can be about 0.1 eV too high for each Sn atom, as our fit to measured intermetallics also finds, with a wide scatter. That changes its energy above the hull only where elemental Sn is a competing phase."], "structure": {"cell": {"a": 6.797, "c": 6.039}, "sites": [["Sr", "2d", "1/3", "2/3", 0.1676], ["Pt", "1a", 0, 0, 0], ["Sn", "6i", 0.1725, 0.8275, 0.6907]], "relaxed_in": "r²SCAN", "before_relaxation": {"source": "a calculated one from the Alexandria database", "space_group": "P-3m1", "cell": {"a": 6.831, "c": 6.113}, "sites": [["Sr", "2d", "1/3", "2/3", 0.1677], ["Pt", "1a", 0, 0, 0], ["Sn", "6i", 0.1723, 0.8277, 0.6909]]}}, "values": {"formation_energy_eV_per_atom": -0.501, "energy_above_hull_meV_per_atom": 60, "cohesive_energy_eV_per_atom": 3.71, "band_gap_eV": 0.0, "states_at_fermi_level_per_eV_per_atom": 0.41, "unenhanced_sommerfeld_coefficient_mJ_per_K2_per_mol_of_atoms": 0.96, "density_g_per_cm3": 7.44, "volume_Å3_per_atom": 26.85, "magnetic_order": "none", "formation_energy_with_spin_orbit_eV_per_atom": -0.493, "band_gap_with_spin_orbit_eV": 0.0, "states_at_fermi_level_with_spin_orbit_per_eV_per_atom": 0.42, "dimensions_of_bonding": 3, "is_polar": false, "nearest_neighbours_Å": {"Pt–Sn": 2.76, "Sr–Sn": 3.45}, "neighbours": {"Sr": "12 Sn (3 at 3.45, 6 at 3.51 and 3 at 3.68 Å)", "Pt": "6 Sn at 2.76 Å [octahedron, angles 79 to 101°]", "Sn": "1 Pt at 2.76 Å, 6 Sn (2 at 3.07, 2 at 3.28 and 2 at 3.52 Å) and 4 Sr (1 at 3.45, 2 at 3.51 and 1 at 3.68 Å)"}, "lowest_mixture_of_other_formulas": [{"formula": "SrPtSn3", "space_group": "I4mm", "share_of_atoms": 0.556, "formation_energy_eV_per_atom": -0.648, "structure_is_by_analogy": true}, {"formula": "SrSn2", "space_group": "P6_3mc", "share_of_atoms": 0.333, "formation_energy_eV_per_atom": -0.604, "structure_is_by_analogy": true}, {"formula": "Sn", "share_of_atoms": 0.111}], "energy_above_that_mixture_meV_per_atom": 60}, "notes_on_the_results": {"notes": ["The relaxed crystal is itself among the listed phases, one from Alexandria.", "No moments survive from a start with parallel spins."]}, "run_times": {"relaxation_and_ground_state": ["The learned potential PET-MAD, first guess at the structure, which DFT may not use (9 atoms): 10 s on 4 vCPUs (Intel Xeon).", "r²SCAN single point, 4 runs (9 atoms): from 10 s (162 k-points, light settings) to 23 s (486 k-points) on 4 vCPUs (AMD EPYC), summing to 61 s.", "r²SCAN relaxation (9 atoms, 180 k-points, 6 steps): 9 s on 16 vCPUs (AMD EPYC).", "r²SCAN single point with band energies (9 atoms, 180 k-points, bands at 142 k-points): 13 s on 16 vCPUs (AMD EPYC).", "r²SCAN single point with density of states (9 atoms, 5×5×5 k-mesh, 10×10×10 k-mesh for the density of states): 8 s on 16 vCPUs (AMD EPYC).", "r²SCAN+SOC single point with density of states (9 atoms, 5×5×5 k-mesh, 10×10×10 k-mesh for the density of states): 25 s on 16 vCPUs (AMD EPYC).", "Together these used 19 vCPU-minutes."]}}